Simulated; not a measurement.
{"formula": "Ba2AgSbO6", "space_group": "I4/m", "property": "lattice thermal conductivity", "of": {"temperature_K": 600}, "method": {"name": "the phonons' Boltzmann equation with three-phonon, four-phonon and isotope scattering, and wave-like tunnelling between branches, on forces from r²SCAN", "program": "The DFT code, phono3py 4.13 and FourPhonon 1.3, with our own scripts for the force constants", "known_error": "In our tests near 300 K, some in PBEsol, crystals that were too anharmonic for this method or had imaginary modes came out at 0.3 to 4 times the measured value."}, "notes": ["The crystal is taken as perfectly ordered, and any mixing of its elements on one kind of site, as in a solid solution, would usually lower the conductivity, and greatly if their masses differ widely.", "An element's sites are numbered in the order in which the structure lists them.", "Wavevectors q are in the reciprocal axes of the conventional cell.", "The values leave out spin–orbit coupling.", "The remaining notes are on the crystal's structure and ground state.", "In our tests on oxides and fluorides of Cu or Ag that is beyond divalent, the gap in r²SCAN was typically 45 to 65% narrower than HSE06's, which may itself be too wide."], "caution": "Some of these results are doubtful; see the notes after them.", "structure": {"cell": {"a": 5.629, "c": 9.213}, "sites": [["Ag", "2a", 0, 0, 0], ["Ba", "4d", 0, 0.5, 0.25], ["Sb", "2b", 0, 0, 0.5], ["O", "4e", 0, 0, 0.2896], ["O", "8h", 0.201, 0.2992, 0]], "relaxed_in": "r²SCAN", "starting_structure": "a calculated one from the Alexandria database"}, "values": {"conductivity_W_per_m_K": null}, "ground_state": {"method": "r²SCAN", "program": "dft", "energy_above_hull_meV_per_atom": 28, "magnetic_order": "none"}, "notes_on_the_results": {"notes": ["The conductivity isn't settled, since at 600 K the calculated widths of its phonons are on average 16.7% of their frequencies, counting none as over 100%, and we trust this perturbation theory only up to 8%. The fitted force constants give no imaginary phonon.", "The solution itself came to 1.18 W/(m K), as a mean over directions. That and the figures below may be far off, and count as no values. In our tests, crystals that were too anharmonic mostly came out at 0.4 to 0.9 times their measured conductivities, but CuI at 4 times. The force constants were fitted to the forces in 128 randomly displaced supercells, with Born charges found by perturbation theory with r²SCAN.", "By direction, the solution came to 1.41 W/(m K) in the plane of a and b, and 0.74 along c.", "The heat capacity is 2.69 MJ/(m³ K). In displacements as large as classical thermal motion's, the cubic forces are 25% of the harmonic ones. The strongest bonds set that figure, which says little of a loosely held atom. Over all the modes, most of which carry little heat, the phonons' widths are on average 16.7% of their frequencies. Four-phonon collisions make 33% of the scattering of those that carry the heat.", "Half of the heat is carried by phonons below 57 cm⁻¹, and nine tenths below 195, in a spectrum that reaches 693 and whose widest gap runs from 386 to 533. Half is carried by free paths of over 3.4 nm, in modes that hold 0.95% of the heat capacity. Half is carried by phonons that are faster than 2.5 km/s, and half by those that live longer than 1.5 ps. These medians follow whichever modes still carry the heat, so more scattering can raise them.", "By frequency, in steps of 50 cm⁻¹ from zero, the shares of the heat are 42, 25, 13, 11, 2, 1 and 1%, with 5% above 350. By branch, counted from the lowest at each wavevector, the first 6 carry 10, 28, 24, 4, 3 and 3%, and the other 24 together 28%.", "These are the 8 modes with the largest shares of the heat on this mesh of 810 wavevectors, each with its number of equivalent wavevectors, its frequency, speed and lifetime, and their joint share: branch 3 at q = (1/9, 0, 0), ×4, 37 cm⁻¹, 5.4 km/s, 6.5 ps, 6.6%; branch 2 at q = (1/9, 0, 0), ×4, 23 cm⁻¹, 3.4 km/s, 13 ps, 5.2%; branch 3 at q = (1/9, 1/9, 0), ×4, 53 cm⁻¹, 5.3 km/s, 4.4 ps, 3.7%; branch 3 at q = (0, 0, 1/5), ×2, 30 cm⁻¹, 4.1 km/s, 11 ps, 3.6%; branch 2 at q = (1/9, 0, 1/5), ×8, 27 cm⁻¹, 3.1 km/s, 5.2 ps, 3.2%; branch 2 at q = (1/9, 1/9, 0), ×4, 29 cm⁻¹, 3.0 km/s, 9.6 ps, 2.6%; branch 3 at q = (1/9, 0, 1/5), ×8, 45 cm⁻¹, 4.4 km/s, 1.6 ps, 2.0%; branch 2 at q = (1/9, 1/9, 1/5), ×8, 32 cm⁻¹, 2.8 km/s, 4.3 ps, 1.9%. The modes nearest Γ also stand for the longer waves that the mesh misses, so their shares, and those of the lowest frequencies, depend on the mesh. The four-phonon rates are sampled at random, so the lifetime and share of a mode that is scattered mostly that way can be far off.", "It would be 36% higher without four-phonon scattering, the same with one isotope of each element, and the same by relaxation times, which treat every collision as resisting the flow. Tunnelling between modes gives 39% of it, or 0.47 W/(m K), which is left out of the shares of the heat above. Our own correction for the longest sound waves, which phono3py's mesh samples poorly, gives 8% of the conductivity. In grains of 100 nm, whose walls scatter every phonon, it is 1.11 W/(m K), or 94% as much. That includes 0.47 W/(m K) of tunnelling, which was calculated again with the walls' scattering added to the modes' widths. Of the heat in those grains, tunnelling aside, half is carried below 68 cm⁻¹ and nine tenths below 201, and the lowest three branches carry 58%. With tunnelling, the conductivity within such a grain is 1.32 W/(m K) along a, 1.32 along b and 0.69 along c. Tunnelling isn't calculated again for the mean values without four-phonon scattering and with one isotope of each element, but is held at 0.47 W/(m K).", "By the fitted force constants, the lowest optical mode at Γ is 90 cm⁻¹, with 82% of its kinetic energy on O (59% on O2 and 23% on O1) and 18% on Ba; and the lowest mode of the waves that double the cell, at q = (1/2, 0, 1/2), is 59 cm⁻¹, with 69% of its kinetic energy on Ba, 16% on Sb and 15% on O (12% on O2). A mode can be low because its atoms are heavy, so these shares needn't show which atom is held most loosely.", "At 600 K its phonons are strongly damped. Heat then also shifts their frequencies, which is left out, and can change the value by a third or more.", "A separate calculation of its harmonic spectrum, by frozen waves, found no imaginary mode at its own wavevectors."]}, "run_times": {"this_property": ["Drawing of randomly displaced supercells: 2 s on 4 vCPUs (AMD EPYC).", "r²SCAN single point, 88 runs: from 5 s (40 atoms, 12 k-points) to 15 s (50 atoms, 16 k-points) on 16 vCPUs (AMD EPYC), summing to 15 min.", "r²SCAN single point, 44 runs: from 12 s (30 atoms, 12 k-points) to 24 s (30 atoms, 18 k-points) on 4 vCPUs (AMD EPYC), summing to 12 min.", "r²SCAN DFPT permittivity and Born charges with their ground state (10 atoms, 144 k-points, further k-points of its own for the field's response): 12 s on 16 vCPUs (AMD EPYC).", "phono3py and FourPhonon, phonon Boltzmann transport with three-phonon scattering and randomly sampled four-phonon processes, after a fit of force constants to given forces (10 atoms, 810 three-phonon q-points): 2.9 min on 16 vCPUs (AMD EPYC).", "Together these used 5.6 vCPU-hours."]}}